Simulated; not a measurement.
{"formula": "BaMg(CO3)2", "space_group": "R-3c", "property": "point defect", "of": {"defect": "La on Ba's site"}, "method": {"name": "HSE06 supercell at one k-point, with the atoms held where r²SCAN left them after a search in PBEsol, and corrected for its size", "program": "VASP 6.6.1, with our DFT code for the band gap and the permittivities, and pydefect 0.10.1 for the correction"}, "notes": ["Charges from +1 to −3 were calculated, in a supercell of 80 atoms whose images lie 10.0 Å apart. There, at one mean-value k-point, away from Γ, VASP relaxed 19 defect structures with PBEsol, and then, with r²SCAN, the best at each charge that the defect held. A relaxation stops, often at its first step in the second functional, once it is predicted to gain under 4 meV more in the first or 8 meV in the second, and that gain is counted. One that runs out of steps may have up to 50 meV left. The size correction (after Kumagai and Oba) uses a static permittivity of 8.6 to 13.8 by axis.", "VASP then ran HSE06 on five of the defect's structures and on the perfect cell, with the atoms held. Those are the states that were stable in r²SCAN or might become so, with any other spin that lay lowest in PBEsol but that neither of the two could hold, and the hybrid hasn't tested any other charge. The valence-band top is the perfect cell's highest level, moved by r²SCAN's step from its k-point to the true top, and the gap of 6.3 eV is HSE06's by our DFT code.", "Where La has a partly filled d or f shell, its levels are less sure, since its structures and spins come from semilocal functionals, and a hybrid too can misplace such a shell.", "The remaining notes are on the crystal's structure and ground state.", "The gap in r²SCAN is typically 20 to 30% too narrow, by our tests."], "caution": "Some of these results are doubtful; see the notes after them.", "values": {"host_band_gap_eV": 6.28, "stable_charges": [1, -1, -2, -3], "further_charges_may_be_stable": true, "transition_levels": [{"charges": "+1/-1", "above_valence_band_eV": 4.85, "below_conduction_band_eV": 1.42}, {"charges": "-1/-2", "above_valence_band_eV": 5.75, "below_conduction_band_eV": 0.52}, {"charges": "-2/-3", "above_valence_band_eV": 5.77, "below_conduction_band_eV": 0.51}]}, "structure": {"cell": {"a": 5.025, "c": 33.491}, "sites": [["Ba", "6a", 0, 0, 0.25], ["Mg", "6b", 0, 0, 0], ["C", "12c", 0, 0, 0.1306], ["O", "36f", 0.0418, 0.482, 0.2962]], "relaxed_in": "r²SCAN", "starting_structure": "a calculated one from the Materials Project"}, "ground_state": {"method": "r²SCAN", "program": "our DFT code", "energy_above_hull_meV_per_atom": 1, "magnetic_order": "none"}, "notes_on_the_results": {"notes": ["As the Fermi level rises through the gap, the defect's charge goes from +1 to −1, then −2, then −3. (+1/−1) lies 4.85 eV above the valence-band top and 1.42 eV below the conduction-band bottom. It takes more than one electron at once, but there the charge 0 lies 0.02 eV higher, so near that a negative U isn't shown. (−1/−2) lies 5.75 eV above the valence-band top and 0.52 eV below the conduction-band bottom. (−2/−3) lies 5.77 eV above the valence-band top and 0.51 eV below the conduction-band bottom.", "Counting from the valence-band top, the study from r²SCAN's energies, in the same gap, has (+1/0) at 4.70 eV; (0/−1) at 4.71 eV; (−1/−3) at 5.70 eV.", "At a charge of +1, it has 12 O at 2.60 to 3.13 Å and 6 C at 3.20 to 3.25 Å, where Ba had 12 O at 2.79 to 3.12 Å and 6 C at 3.30 Å. At a charge of −1, it has 8 O at 2.05 to 3.28 Å and 4 C at 3.08 to 3.44 Å, where Ba had 12 O at 2.79 to 3.12 Å and 6 C at 3.30 Å (of which 2 C are now 3.52 to 3.85 Å away and 4 O are now 3.16 to 3.81 Å away), and lies 0.6 Å off the site, and one O atom has moved 0.9 Å off its site. At a charge of −2, with one unpaired electron and 57% of the atoms' spin on one C, it has 7 O at 2.46 to 2.98 Å and 4 C at 2.76 to 3.11 Å, where Ba had 12 O at 2.79 to 3.12 Å and 6 C at 3.30 Å (of which 3 C are now 3.57 to 3.72 Å away and 5 O are now 3.01 to 3.74 Å away), and lies 0.6 Å off the site. At a charge of −3, it has 6 O at 2.35 to 3.08 Å and 4 C at 2.77 to 3.21 Å, where Ba had 12 O at 2.79 to 3.12 Å and 6 C at 3.30 Å (of which 3 C are now 3.56 to 3.88 Å away and 6 O are now 3.00 to 3.90 Å away), and lies 0.7 Å off the site.", "This La has its usual valence at a charge of +1, so at −1, −2 and −3 the last electrons may be trapped on the host's atoms beside it. Only the nearest neighbours are listed, so longer bonds may be left out.", "The charge −2 is stable by only 0.01 eV, which is within this method's error, so it may not be stable at all. In the study in r²SCAN, the last electron at a charge of −2 and −3 is bound hardly more deeply, if at all, than one that traps itself in the perfect crystal, which gains 1.67 eV with its self-interaction avoided. So it may belong or pass to the host, and those charges may not be stable. HSE06 often makes so wide a gap too narrow, by a few tenths of an eV or, in the widest, by over 2 eV, so levels may lie further from one edge or both than is given, and one just inside the true gap may be missed."], "on_the_method": {"known_error": "Twenty donors' levels were 0.13 eV from measured ones on average, but the eight deeper than 0.1 eV were 0.3 off and the worst 1.2."}}, "run_times": {"this_property": ["Our DFT code, r²SCAN single point (20 atoms, 49 k-points): 8 s on 4 vCPUs (AMD EPYC).", "Our DFT code, HSE06 single point (20 atoms, 25 k-points): 23 s on 16 vCPUs (AMD EPYC).", "Our DFT code, r²SCAN single point with band energies (20 atoms, 100 k-points, bands at 4 k-points): 11 s on 4 vCPUs (AMD EPYC).", "Our DFT code, r²SCAN DFPT Γ-point phonons, permittivity and Born charges with their ground state (20 atoms, 49 k-points, further k-points of its own for the field's response): 29 s on 16 vCPUs (AMD EPYC).", "pydefect, finite-size charge corrections, 24 runs: 2 to 4 s each on 4 vCPUs, summing to 51 s.", "Its runs, timed or not, include those on the perfect crystal, and the semilocal search for the defect's structures."]}}